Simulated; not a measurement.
{"formula": "Li5SbO5", "space_group": "C2/m", "property": "phonon spectrum", "method": {"name": "harmonic phonons by finite displacements in r²SCAN", "program": "Our DFT code for the forces and phonopy 4.13 for the interpolation, with our own scripts for the force constants and sums", "known_error": "In our tests of r²SCAN, 11 of 136 crystals with a measured structure had an imaginary mode, and in 7 crystals whose lowest mode was at 20i to 73i cm⁻¹, VASP's lay within 9 cm⁻¹ of it."}, "notes": ["The force constants are from frozen waves at 14 distinct wavevectors, on a superlattice that is at least 14 Å across.", "The LO–TO splitting is from Born charges and ε∞ found by perturbation theory in our DFT code with r²SCAN.", "The optical frequencies at Γ are without the shift of the longitudinal modes.", "The zone's boundary is listed only where a wave doubles the cell.", "A negative frequency is an imaginary one.", "Wavevectors q are in the reciprocal axes of the conventional cell.", "The values leave out spin–orbit coupling.", "The remaining notes are on the crystal's structure and ground state.", "The gap in r²SCAN is typically 20 to 30% too narrow, by our tests."], "caution": "Some of these results are doubtful; see the notes after them.", "structure": {"cell": {"a": 9.676, "b": 4.006, "c": 5.794, "beta": 108.88}, "sites": [["Li", "2a", 0, 0, 0], ["Li", "4i", 0.2867, 0, 0.1555], ["Li", "4i", 0.3108, 0, 0.6401], ["Sb", "2c", 0, 0, 0.5], ["O", "2d", 0, 0.5, 0.5], ["O", "4i", 0.1446, 0, 0.3264], ["O", "4i", 0.1571, 0, 0.8174]], "relaxed_in": "r²SCAN", "starting_structure": "a measured one from the Crystallography Open Database"}, "values": {"has_imaginary_modes": true, "most_imaginary_frequency_cm-1": -43, "most_imaginary_at": "q = (0, 1/2, 1/2)", "highest_frequency_cm-1": 818, "optical_frequencies_at_gamma_cm-1": [185, 219, 234, 241, 254, 291, 299, 317, 322, 322, 333, 341, 355, 364, 388, 397, 401, 419, 446, 468, 485, 485, 495, 503, 561, 574, 614, 661, 698, 699], "highest_longitudinal_frequency_at_gamma_cm-1": 818, "frequencies_at_zone_boundary_cm-1": {"q = (1/2, 1/2, 1/2)": [-36, 93, 165, 197, 231, 243, 268, 280, 285, 304, 312, 336, 342, 348, 357, 377, 390, 396, 402, 413, 429, 455, 486, 494, 498, 520, 556, 561, 595, 627, 650, 682, 798], "q = (1/2, 1/2, 0)": [17, 100, 141, 147, 229, 233, 249, 278, 303, 308, 324, 326, 336, 342, 353, 355, 378, 382, 397, 412, 424, 478, 489, 492, 518, 531, 549, 577, 588, 635, 641, 681, 798], "q = (0, 0, 1/2)": [82, 82, 147, 221, 222, 237, 266, 269, 273, 296, 313, 331, 335, 350, 352, 373, 374, 386, 393, 408, 433, 441, 458, 468, 469, 475, 531, 540, 630, 631, 698, 745, 748], "q = (1, 0, 1/2)": [120, 129, 162, 203, 211, 240, 243, 251, 280, 281, 307, 341, 345, 354, 361, 367, 371, 382, 388, 390, 423, 449, 462, 469, 477, 514, 540, 545, 613, 664, 692, 698, 743], "q = (1, 0, 0)": [120, 134, 158, 175, 206, 240, 241, 268, 295, 296, 308, 321, 321, 349, 369, 369, 371, 385, 393, 397, 399, 402, 465, 469, 491, 500, 536, 578, 598, 637, 699, 734, 748]}, "dispersion_cm-1": {"(ζ, 0, 0)": {"ζ = 0": [0, 0, 0, 200, 234, 241, 241, 270, 291, 299, 322, 323, 333, 340, 355, 364, 374, 388, 397, 401, 419, 446, 475, 485, 493, 503, 546, 565, 574, 635, 698, 699, 775], "ζ = 1/2": [72, 88, 113, 202, 221, 236, 242, 265, 291, 300, 308, 324, 331, 346, 350, 368, 372, 391, 397, 402, 407, 429, 468, 482, 488, 496, 542, 576, 585, 636, 698, 712, 767], "ζ = 1": [120, 134, 158, 175, 206, 240, 241, 268, 295, 296, 308, 321, 321, 349, 369, 369, 371, 385, 393, 397, 399, 402, 465, 469, 491, 500, 536, 578, 598, 637, 699, 734, 748]}, "(0, ζ, 0)": {"ζ = 0": [0, 0, 0, 185, 219, 238, 241, 254, 291, 299, 317, 323, 323, 333, 341, 364, 388, 397, 397, 419, 446, 468, 485, 485, 495, 503, 551, 561, 574, 614, 661, 699, 818], "ζ = 1/2": [-29, 87, 142, 171, 220, 229, 248, 278, 307, 315, 321, 323, 333, 336, 352, 352, 374, 389, 399, 426, 440, 451, 492, 493, 522, 535, 538, 584, 585, 634, 645, 679, 798], "ζ = 1": [120, 134, 158, 175, 206, 240, 241, 268, 295, 296, 308, 321, 321, 349, 369, 369, 371, 385, 393, 397, 399, 402, 465, 469, 491, 500, 536, 578, 598, 637, 699, 734, 748]}, "(0, 0, ζ)": {"ζ = 0": [0, 0, 0, 199, 219, 234, 241, 265, 291, 299, 318, 322, 323, 333, 355, 364, 382, 388, 397, 401, 419, 446, 482, 485, 493, 503, 518, 572, 574, 657, 698, 699, 778], "ζ = 1/4*": [51, 54, 105, 210, 224, 235, 241, 266, 284, 300, 315, 324, 328, 342, 355, 365, 384, 387, 396, 422, 424, 429, 474, 478, 479, 488, 527, 548, 604, 650, 698, 716, 770], "ζ = 1/2": [82, 82, 147, 221, 222, 237, 266, 269, 273, 296, 313, 331, 335, 350, 352, 373, 374, 386, 393, 408, 433, 441, 458, 468, 469, 475, 531, 540, 630, 631, 698, 745, 748]}}, "density_of_states": {"bin_width_cm-1": 50, "percent_of_modes": [1, 3, 4, 5, 7, 9, 14, 14, 9, 9, 7, 5, 5, 4, 2, 2, 0], "percent_imaginary": 0.4}, "mean_frequency_cm-1": null, "zero_point_energy_meV_per_atom": null, "vibrational_entropy_J_per_K_mol_atoms": null, "isochoric_heat_capacity_J_per_K_mol_atoms": null}, "ground_state": {"method": "r²SCAN", "program": "our DFT code", "energy_above_hull_meV_per_atom": 0, "magnetic_order": "none"}, "notes_on_the_results": {"notes": ["There are imaginary modes at 3 of the 14 wavevectors that were calculated. The lowest calculated mode is 43i cm⁻¹ at q = (0, 1/2, 1/2). It has 90% of its kinetic energy on O. O moves furthest. So the crystal would distort at 0 K, unless zero-point motion prevents it. Heat can make such a structure stable, which harmonic phonons can't show. The interpolation between the waves goes down to 55i cm⁻¹, which may be its own error.", "The sums over the modes don't count as values, since they need every mode to be real. With every imaginary mode, which is 0.4% of all, taken as a real one of the same size, the sums over the zone give a mean frequency of 395 cm⁻¹, a zero-point energy of 73.4 meV per atom, and at 298 K an entropy of 15.7 and a heat capacity of 18.3 J/(K·mol of atoms).", "The dispersion's lines are in the reciprocal axes of the conventional cell, and run from Γ up to the wave that doubles the primitive cell. A point with * is interpolated, which is least sure for the lowest branches, and can make a real mode imaginary. At ζ = 0 the longitudinal modes have their shift for that direction. Here the interpolation may well make the lowest modes too soft."]}, "run_times": {"this_property": ["Our DFT code, r²SCAN single point, 104 runs: from 9 s (11 atoms, 128 k-points) to 26 s (22 atoms, 64 k-points) on 4 vCPUs (AMD EPYC), summing to 29 min.", "Our DFT code, r²SCAN single point, 109 runs (44 atoms, 32 k-points): 7 to 21 s each on 16 vCPUs (AMD EPYC), summing to 25 min.", "Our DFT code, r²SCAN DFPT permittivity and Born charges with their ground state (11 atoms, 100 k-points, further k-points of its own for the field's response): 10 s on 16 vCPUs (AMD EPYC).", "phonopy, phonon spectrum and thermal properties from given force constants (11 atoms): 9 s on 4 vCPUs (AMD EPYC).", "phonopy, phonon density of states from given force constants (11 atoms): 5 s on 4 vCPUs (AMD EPYC).", "phonopy, phonon dispersion from given force constants (11 atoms): 2 s on 4 vCPUs (AMD EPYC).", "Together these used 8.6 vCPU-hours."]}}